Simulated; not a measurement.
{"material": "amorphous Co₆₂B₁₇Fe₁₄Ni₇", "nominal_atomic_percent": {"B": 17.0, "Co": 62.0, "Fe": 14.0, "Ni": 7.0}, "how_its_cells_were_made": "The learned potential PET-OMat-S 1.0 cooled 4 melts of about 100 atoms (starting temperature 2700 K) at 73 to 75 K/ps, with its pressure corrected to DFT's, to 45% of their starting temperature, and then to 300 K in a few ps. VASP, in r²SCAN at one k-point, with collinear spin from a ferromagnetic start, then relaxed each glass's atoms and volume at 0 K. So fast a quench leaves more disorder than a real glass has, and the composition may really crystallise or unmix.", "cell": "Number 3 of 4. One cell's values scatter about the glass's.", "atoms_in_the_cell": {"B": 17, "Co": 61, "Fe": 14, "Ni": 7}, "structure": {"method": "A learned potential's quench, relaxed in r²SCAN by VASP.", "cubic_cell_side_angstrom": 9.997, "positions_angstrom": {"B": [[0.64, 5.43, 9.29], [4.37, 5.32, 7.89], [1.62, 7.2, 1.63], [7.29, 3.32, 5.94], [9.8, 5.74, 3.91], [8.21, 2.81, 4.36], [5.82, 1.94, 8.67], [2.1, 0.33, 7.43], [2.55, 5.41, 6.18], [1.56, 1.82, 1.21], [2.28, 3.1, 4.75], [5.32, 6.74, 7.72], [2.95, 7.99, 0.78], [6.94, 0.18, 3.3], [8.33, 8.38, 4.44], [5.16, 0.61, 6.02], [0.1, 2.4, 2.03]], "Co": [[3.01, 9.34, 5.83], [0.68, 0.46, 2.67], [8.62, 8.87, 6.63], [3.33, 2.91, 0.65], [9.38, 4.15, 2.73], [0.29, 7.6, 3.09], [5.57, 4.03, 4.89], [3.12, 7.06, 7.41], [5.7, 2.48, 6.77], [4.64, 3.52, 8.75], [9.31, 1.66, 8.48], [9.89, 6.01, 1.12], [4.53, 6.02, 5.86], [1.77, 2.47, 6.62], [6.74, 9.43, 1.15], [2.11, 0.92, 4.45], [0.67, 9.64, 8.8], [6.65, 9.4, 5.35], [0.29, 0.69, 6.52], [6.12, 3.17, 0.53], [8.65, 0.59, 4.63], [0.91, 4.61, 5.18], [8.58, 9.17, 2.54], [8.5, 3.23, 0.58], [3.68, 3.81, 6.55], [8.11, 6.65, 3.07], [1.65, 7.23, 9.41], [8.52, 5.33, 9.28], [2.04, 7.01, 5.0], [0.15, 3.77, 8.24], [4.45, 9.07, 1.62], [7.98, 7.47, 0.54], [7.4, 5.24, 1.35], [6.14, 5.49, 9.32], [2.18, 9.96, 0.68], [1.51, 5.56, 2.95], [3.27, 9.06, 8.74], [4.49, 3.3, 2.84], [8.64, 5.26, 6.95], [4.61, 0.87, 9.92], [5.71, 8.3, 9.27], [0.08, 8.52, 0.84], [3.33, 4.83, 4.23], [4.03, 6.64, 9.58], [7.31, 7.2, 7.87], [4.8, 4.93, 1.26], [6.35, 4.96, 6.94], [8.05, 4.85, 4.73], [1.91, 3.23, 2.77], [9.63, 0.89, 0.62], [8.25, 9.35, 8.96], [8.23, 1.68, 2.55], [6.85, 3.62, 2.84], [5.77, 5.8, 3.43], [9.51, 7.36, 8.57], [9.45, 6.94, 5.47], [5.71, 1.39, 2.05], [5.0, 8.44, 6.73], [6.41, 8.22, 3.22], [6.09, 0.12, 7.87], [0.24, 2.3, 4.24]], "Fe": [[7.51, 3.36, 8.33], [2.46, 4.51, 8.5], [3.31, 1.23, 2.39], [6.84, 6.96, 5.48], [4.76, 0.02, 3.89], [1.87, 1.79, 8.99], [7.76, 1.22, 6.78], [3.62, 6.71, 2.4], [9.33, 3.02, 6.23], [4.39, 7.74, 4.44], [0.48, 9.14, 4.74], [2.44, 5.27, 0.83], [2.45, 8.8, 3.04], [1.17, 8.32, 7.0]], "Ni": [[0.84, 3.59, 0.51], [6.45, 1.76, 4.51], [7.26, 1.26, 9.86], [4.04, 2.06, 5.01], [0.94, 5.92, 7.23], [5.79, 7.05, 1.29], [3.86, 1.19, 7.52]]}}, "density": {"method": "The volume that VASP's r²SCAN gave after the learned potential's quench.", "known_error": "Against 31 measured amorphous metals it was 3% high on average, and its root-mean-square error in a change was 9%.", "g_per_cm3": 8.26}}